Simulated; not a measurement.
{"formula": "Pb2ZnFeO6", "space_group": "R3", "property": "band gap", "method": {"name": "HSE06, without phonons or spin–orbit coupling", "program": "dft", "known_error": "In our tests on 44 magnetic insulators of 3d metals, HSE06 missed the measured gap, mostly an edge of absorption, by 0.7 eV on average, and was usually too wide."}, "notes": ["Whether the gap is direct is judged in the zone of the magnetic cell, which is twice as large as the crystal's primitive cell and folds its bands.", "Spin–orbit coupling, which is left out, may narrow or close this gap.", "In our tests on 186 insulators with lead, it took 0.3 eV off the gap in the median, and up to 1.4.", "HSE06 can hold up moments and open a false gap in a compound that is really a metal, as many with one d electron or a mixed valence are.", "HSE06 with spin–orbit coupling isn't set up here for magnets.", "The remaining notes are on the crystal's structure and ground state.", "r²SCAN+U can choose the wrong magnetic order, or give one to a crystal that really has none."], "caution": "The crystal's structure or ground state is in some doubt; see the notes after the results.", "values": {"band_gap_eV": 0.24, "gap_type": "indirect", "least_direct_gap_eV": 0.67, "band_gap_with_spin_orbit_eV": null, "sizes_of_the_largest_moments_within_atomic_spheres_μB": {"Fe": 3.96, "Pb": 0.13, "O": 0.11}}, "structure": {"cell": {"a": 5.467, "c": 14.397}, "sites": [["Pb", "3a", 0, 0, 0], ["Pb", "3a", 0, 0, 0.4905], ["Zn", "3a", 0, 0, 0.22], ["Fe", "3a", 0, 0, 0.7111], ["O", "9b", 0.0483, 0.3596, 0.2802], ["O", "9b", 0.0671, 0.7226, 0.7757]], "relaxed_in": "r²SCAN+U (U = 2.5 eV on Fe)", "starting_structure": "a calculated one from the Alexandria database"}, "ground_state": {"method": "r²SCAN+U", "program": "dft", "energy_above_hull_meV_per_atom": 75, "band_gap_eV": 0.0, "band_gap_with_spin_orbit_eV": 0.0, "magnetic_order": "antiferromagnetic"}, "notes_on_the_results": {"notes": ["The remaining notes are on the crystal's structure and ground state.", "The crystal comes out as a metal with its U, which suits insulators: a U favours moments, and an order of charges or orbitals that would open a gap can be missed."]}, "run_times": {"this_property": ["HSE06 single point with band energies, 3 runs (20 atoms, 64 k-points, spin-polarised): from 87 s (bands at 3 k-points) to 4.2 min (bands at 4 k-points) on 16 vCPUs, summing to 9.4 min.", "PBEsol+U single point, 2 runs (20 atoms, 16 k-points, spin-polarised): 10 to 13 s each on 4 vCPUs (Intel Xeon).", "PBEsol+U search for the lowest filling of the orbitals (20 atoms, 16 k-points, spin-polarised, light settings): 15 s on 4 vCPUs (Intel Xeon).", "Together these used 2.6 vCPU-hours."]}}